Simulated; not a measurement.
{"formula": "YMgGa6", "space_group": "P4/mmm", "property": "electric field gradients and quadrupole couplings", "method": {"name": "r²SCAN", "program": "dft", "known_error": "In our tests on 74 crystals, 83 quadrupole couplings of various elements lay typically 10% from the measured ones, and within 25% four times in five, though small ones can be far off."}, "notes": ["The gradients are for atoms at rest. Vzz is the tensor's principal value of largest size. A coupling is the size of eQVzz/h, for the isotope's tabulated quadrupole moment Q (Stone, IAEA, INDC(NDS)-0833, 2021). A site's number counts its element's sites in the structure's order."], "caution": "Some of these results are doubtful; see the notes after them.", "structure": {"cell": {"a": 4.195, "c": 8.356}, "sites": [["Y", "1a", 0, 0, 0], ["Mg", "1b", 0, 0, 0.5], ["Ga", "1c", 0.5, 0.5, 0], ["Ga", "1d", 0.5, 0.5, 0.5], ["Ga", "4i", 0, 0.5, 0.2628]], "relaxed_in": "r²SCAN", "starting_structure": "a calculated one from the Alexandria database"}, "values": {"sites": {"Y": {"Vzz_1e21_V_per_m2": 1.83, "asymmetry": 0.0}, "Mg": {"Vzz_1e21_V_per_m2": 0.05, "asymmetry": 0.0, "isotope": "25Mg", "quadrupole_coupling_size_MHz": 0.243, "highest_NQR_line_MHz": 0.073}, "Ga1": {"Vzz_1e21_V_per_m2": 7.41, "asymmetry": 0.0, "Vzz_axis": "along c", "isotope": "69Ga", "quadrupole_coupling_size_MHz": 30.6, "highest_NQR_line_MHz": 15.3}, "Ga2": {"Vzz_1e21_V_per_m2": 1.05, "asymmetry": 0.0, "Vzz_axis": "along c", "isotope": "69Ga", "quadrupole_coupling_size_MHz": 4.36, "highest_NQR_line_MHz": 2.18}, "Ga3": {"Vzz_1e21_V_per_m2": 4.62, "asymmetry": 0.1, "Vzz_axis": "at right angles to c", "isotope": "69Ga", "quadrupole_coupling_size_MHz": 19.1, "highest_NQR_line_MHz": 9.58}}}, "ground_state": {"method": "r²SCAN", "program": "dft", "energy_above_hull_meV_per_atom": 91, "magnetic_order": "none"}, "notes_on_the_results": {"notes": ["By Löwdin's projections, Ga1's p orbital along the axis of Vzz holds 0.54 electrons, and the two across it 0.71 each on average; Ga2's p orbital along the axis of Vzz holds 0.66 electrons, and the two across it 0.80 each on average; Ga3's p orbital along the axis of Vzz holds 0.59 electrons, and the two across it 0.76 each on average. These counts move charge from anions to cations, so they compare only between sites with like neighbours, and to about 0.03 electron. In our tests an imbalance of under 0.2 electron followed the gradient poorly.", "At Y and Mg, a coarser mesh of k-points may change the gradient by up to a quarter, or by 0.04 × 10²¹ V/m² where it is small."]}, "run_times": {"this_property": ["r²SCAN single point with electric field gradients (8 atoms, 2,700 k-points): 11 s on 16 vCPUs (AMD EPYC).", "r²SCAN single point with electric field gradients (8 atoms, 1,210 k-points): 19 s on 4 vCPUs (AMD EPYC).", "r²SCAN single point (8 atoms, 576 k-points): 18 s on 4 vCPUs (AMD EPYC).", "Together these used 5.4 vCPU-minutes."]}}